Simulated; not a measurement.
{"formula": "Cr2AlC", "space_group": "R-3m", "property": "electric field gradients and quadrupole couplings", "method": {"name": "r²SCAN", "program": "dft", "known_error": "In our tests on 74 crystals, none a known magnet or with a U, 83 quadrupole couplings lay typically 10% from the measured ones, but small ones can be far off, and in four salts with nearly degenerate d orbitals Fe's Mössbauer splittings were mostly 1.6 to 3 times too large."}, "notes": ["The gradients are for atoms at rest. Vzz is the tensor's principal value of largest size. A coupling is the size of eQVzz/h, for the isotope's tabulated quadrupole moment Q (Stone, IAEA, INDC(NDS)-0833, 2021).", "The gradients are those of the magnetic state, whose order, uneven filling of the orbitals or slight distortion can give a site a gradient or an asymmetry that the structure's symmetry forbids. Where it makes a site's atoms differ, the largest is given. An NQR line leaves out the hyperfine field of that order, which would split it.", "The remaining notes are on the crystal's structure and ground state.", "r²SCAN puts the magnetic metals Cr, Fe and Co too low in energy beside many of their compounds, so one that has been made can seem unstable, most of all where that element is among its competing phases.", "r²SCAN can give a metal moments that are too large, or that the real one lacks, and can choose the wrong order."], "caution": "Some of these results are doubtful; see the notes after them.", "structure": {"cell": {"a": 2.922, "c": 19.261}, "sites": [["Cr", "6c", 0, 0, 0.2218], ["Al", "3a", 0, 0, 0], ["C", "3b", 0, 0, 0.5]], "relaxed_in": "r²SCAN", "starting_structure": "a calculated one from the Alexandria database"}, "values": {"sites": {"Cr": {"Vzz_1e21_V_per_m2": 1.32, "asymmetry": 0.0, "isotope": "53Cr", "quadrupole_coupling_size_MHz": 4.8, "highest_NQR_line_MHz": 2.4}, "Al": {"Vzz_1e21_V_per_m2": -4.1, "asymmetry": 0.0, "Vzz_axis": "along c", "isotope": "27Al", "quadrupole_coupling_size_MHz": 14.5, "highest_NQR_line_MHz": 4.36}, "C": {"Vzz_1e21_V_per_m2": 0.1, "asymmetry": 0.0}}}, "ground_state": {"method": "r²SCAN", "program": "dft", "energy_above_hull_meV_per_atom": 55, "magnetic_order": "antiferromagnetic"}, "notes_on_the_results": {"notes": ["By Löwdin's projections, Al's p orbital along the axis of Vzz holds 0.98 electrons, and the two across it 0.66 each on average. These counts move charge from anions to cations, so they compare only between sites with like neighbours, and to about 0.03 electron. In our tests such counts followed large changes of a gradient, but not always those of about 10%.", "At Cr and C, a coarser mesh of k-points may change the gradient by up to a quarter, or by 0.04 × 10²¹ V/m² where it is small.", "The remaining notes are on the crystal's structure and ground state.", "The crystal lies 55 meV per atom above another structure of this formula, one from the Materials Project in space group P6_3/mmc."]}, "run_times": {"this_property": ["r²SCAN single point with electric field gradients, 2 runs (8 atoms, spin-polarised): 21 s (5,292 k-points) and 29 s (1,936 k-points) on 16 vCPUs (AMD EPYC).", "r²SCAN single point (8 atoms, 1,323 k-points, spin-polarised): 9 s on 16 vCPUs (AMD EPYC).", "Together these used 16 vCPU-minutes."]}}